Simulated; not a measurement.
{"formula": "MgAu7Al2", "space_group": "I4/mmm", "property": "orbital make-up of the electronic states", "method": {"name": "r²SCAN, with Löwdin's projections of the states", "program": "our DFT code", "known_error": "In our tests on 61 crystals, our DFT code and VASP agreed within 0.05 eV on a centre and 1 point on a share nine times in ten, but another choice of orbitals often changes a share by 10 to 60% of itself, and typically moves a centre by 0.1 eV, or by 0.3 for an early metal's d and 0.7 for a metal's p."}, "notes": ["Our DFT code projects the states on free atoms' orbitals, made orthogonal by Löwdin's method, and our own script averages over energy, so counts and shares are approximate.", "A shell's centre is the mean energy of the middle 80% of its filled states, over all its element's atoms, and its marks are the means around their 10% and 90% points. Its count includes its share of the bonds, so a formally empty shell has one too.", "Energies are from the Fermi level, and states are counted down to −12 eV, or −17 for Al 3p. A shell may have gaps between its marks, so its centre is a mean and needn't be a level. Weight in a distant band can pull a mark far out, and the centre too.", "Densities of states are of both spins, and are converged to about 5%, except beside narrow peaks and in dips. Those at the Fermi level are averaged over about 0.1 eV, so beside a steep edge they take in its tail.", "These states are calculated without spin–orbit coupling, which would split Au 5d."], "caution": "Some of these results are doubtful; see the notes after them.", "structure": {"cell": {"a": 4.297, "c": 19.446}, "sites": [["Mg", "2a", 0, 0, 0], ["Au", "2b", 0, 0, 0.5], ["Au", "4d", 0, 0.5, 0.25], ["Au", "8g", 0, 0.5, 0.0989], ["Al", "4e", 0, 0, 0.3268]], "relaxed_in": "r²SCAN", "starting_structure": "a calculated one from the Alexandria database"}, "values": {"filled_shells": {"Au 5d": {"electrons_per_atom": 9.7, "centre_eV": -4.97, "lower_mark_eV": -6.6, "upper_mark_eV": -3.3}, "Al 3p": {"electrons_per_atom": 2.5, "centre_eV": -4.21, "lower_mark_eV": -7.5, "upper_mark_eV": -0.6}}, "states_at_the_fermi_level_per_eV_per_atom": 0.28, "mean_states_per_eV_per_atom_in_ranges_from_the_fermi_level": {"−1.5 to 0 eV": 0.3, "−0.3 to 0 eV": 0.27, "0 to 0.3 eV": 0.27, "0 to 1.5 eV": 0.27}, "shares_at_the_fermi_level_percent": {"Al 3p": 28, "Au 5d": 19, "the rest": 54}, "states_at_the_fermi_level_per_eV_per_atom_of_its_element": {"Au 5d": 0.074, "Al 3p": 0.39}}, "ground_state": {"method": "r²SCAN", "program": "our DFT code", "energy_above_hull_meV_per_atom": 8, "magnetic_order": "none"}, "notes_on_the_results": {"notes": ["Within 1.5 eV of the Fermi level the density of states, per eV and atom and averaged over about 0.1 eV, is highest (0.34) at the lower end of that range. Within 1.5 eV of the Fermi level it is lowest (0.26) at +0.30 eV.", "The rest of the states lies in shells that aren't named, such as most elements' outer s, or in no orbital, as between the atoms. At the Fermi level it is so large that the named shells are a poor description. Most metals' empty p shells aren't projected on, so their neighbours' counts and shares take in part of that weight."]}, "run_times": {"this_property": ["Our DFT code, r²SCAN single point with density of states (10 atoms, 9×9×9 k-mesh, 16×16×16 k-mesh for the density of states): 28 s on 16 vCPUs (AMD EPYC)."]}}